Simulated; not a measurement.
{"formula": "MgTiSiO5", "space_group": "P1", "property": "spin–orbit splittings at the band edges", "method": {"name": "r²SCAN with spin–orbit coupling", "program": "dft", "known_error": "In our tests on 11 semiconductors with no atom heavier than tellurium, r²SCAN's split-off energies were typically 5% under the measured ones (in Carrier and Wei, arXiv:cond-mat/0403409), while its gaps are usually too narrow, and its spin splittings have had only one test against measurement (Sakano et al., arXiv:1205.3005)."}, "notes": ["The bands, and so the gap, were made self-consistent with spin–orbit coupling, with no atom moved.", "Coordinates of k are in the reciprocal axes of the conventional cell.", "The remaining notes are on the crystal's structure and ground state.", "In a wide-gap oxide of Ti, V, Nb, Ta, Mo or W, the gap in r²SCAN is typically 0 to 15% below the measured edge of absorption, by our tests."], "structure": {"cell": {"a": 5.16, "b": 5.388, "c": 6.988, "alpha": 105.23, "beta": 101.95, "gamma": 107.97}, "sites": [["Mg", "1a", 0, 0, 0], ["Mg", "1a", 0.3182, 0.5841, 0.4117], ["Ti", "1a", 0.6572, 0.2934, 0.2123], ["Ti", "1a", 0.6632, 0.2889, 0.7128], ["Si", "1a", 0.3476, 0.615, 0.9472], ["Si", "1a", 0.972, 0.9682, 0.4614], ["O", "1a", 0.0605, 0.4969, 0.7493], ["O", "1a", 0.2602, 0.0851, 0.6576], ["O", "1a", 0.3502, 0.4279, 0.102], ["O", "1a", 0.3545, 0.9152, 0.0861], ["O", "1a", 0.5616, 0.3636, 0.4515], ["O", "1a", 0.6319, 0.6474, 0.8722], ["O", "1a", 0.6882, 0.9348, 0.5368], ["O", "1a", 0.7587, 0.219, 0.9557], ["O", "1a", 0.9648, 0.6685, 0.3206], ["O", "1a", 0.9688, 0.1569, 0.3077]], "relaxed_in": "r²SCAN", "starting_structure": "a calculated one from the Alexandria database"}, "values": {"r²SCAN_gap_without_the_coupling_eV": 3.31, "r²SCAN_gap_with_the_coupling_eV": 3.3, "valence_top_at": "near k = (0, 0.42, 0.08)", "conduction_bottom_at": "Γ", "valence_spin_splitting_meV": 0, "valence_spin_splitting_coefficient_α_eV_Å": "under 0.05", "conduction_spin_splitting_meV": 0, "conduction_spin_splitting_coefficient_α_eV_Å": "under 0.05"}, "ground_state": {"method": "r²SCAN", "program": "dft", "energy_above_hull_meV_per_atom": 57, "magnetic_order": "none"}, "notes_on_the_results": {"notes": ["Without the coupling, neither edge is a threefold level that lies clear of the other bands, so no split-off energy is given.", "Spins at the valence edge: the band's two branches lie within 1 meV of each other. Near the zone-boundary point k = (0, 0.5, 0) they have no splitting that is linear in k, or one with a coefficient under 0.05 eV Å. The fit gives about 0.005, which is too small to be resolved here.", "Spins at the conduction edge: the band's two branches lie within 1 meV of each other. Near Γ they have no splitting that is linear in k, or one with a coefficient under 0.05 eV Å. The fit gives about 0.006, which is too small to be resolved here."]}, "run_times": {"this_property": ["r²SCAN+SOC single point with band energies (16 atoms, 64 k-points, with a search for the band edges over many further k-points): 34 s on 16 vCPUs (AMD EPYC)."]}}